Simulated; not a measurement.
{"property": "core-level binding energies and their shifts (XPS)", "surface": "amorphous SiO₂ with 4.1 OH per nm²", "species": "What this step leaves on the surface.", "step": "Later ligand exchange, on amorphous SiO₂ with 4.1 OH per nm²: first Hf(NEtMe)₄ binds at O–H and loses NEtMe as HNEtMe; then the grafted group loses NEtMe as HNEtMe to another O–H; and in this step the grafted group loses NEtMe as HNEtMe to another O–H", "equation": "O–H* + (O)₂Hf(NEtMe)₂* → (O)₃Hf(NEtMe)* + HNEtMe", "notation": "A star marks what is bound to the surface. The atoms before a grafted atom count the surface's hydrogens that its ligands have taken, and it may be bonded to more. NEtMe is ethylmethylamido.", "molecules": ["Hf(NEtMe)₄, tetrakis(ethylmethylamido)hafnium (TEMAH)", "HNEtMe, ethylmethylamine"], "series": ["Core levels after a step on several surfaces: first Hf(NEtMe)₄ binds at X–H and loses NEtMe as HNEtMe; then the grafted group loses NEtMe as HNEtMe to another X–H; and in this step the grafted group loses NEtMe as HNEtMe to another X–H, changing the surface", "Core levels after a step on amorphous SiO₂ with 4.1 OH per nm²: first M(NEtMe)₄ binds at O–H and loses NEtMe as HNEtMe; then the grafted group loses NEtMe as HNEtMe to another O–H; and in this step the grafted group loses NEtMe as HNEtMe to another O–H, changing the central atom M", "Core levels after a step on amorphous SiO₂ with 4.1 OH per nm²: first HfL₄ binds at O–H and loses L as HL; then the grafted group loses L as HL to another O–H; and in this step the grafted group loses L as HL to another O–H, changing the ligand L", "Core levels after a step on amorphous SiO₂ with 4.1 OH per nm²: Hf(NEtMe)₄ loses one NEtMe after another, the first as it arrives from the gas, changing the number of ligands already lost"], "slab": "The slab was cut from a glass that the learned potential PET-MAD-S 1.6 quenched from the melt, and that r²SCAN+rVV10 relaxed to zero stress. Its lower part is held, and the cut bonds there are capped with H or OH. That potential chose which silanols to condense, and annealed the top, and r²SCAN+rVV10 then chose among several forms. Here its cell has 60 O, 29 Si, 17 H, Hf, 3 C and N in all, on 1.45 nm², which makes 0.69 of the added species per nm². This is one patch of 1.5 nm² of one glass, whose sites differ from each other and from other patches'. It has strained small rings, and hollows about 5 Å deep. The clean face is metastable, as a rearranged form of a slab of 101 atoms lies about 1.6 eV lower in r²SCAN+rVV10.", "definition": "A binding energy is the energy that takes one electron out of that atom's core shell, with the other electrons relaxed and the nuclei held, as in the main line of an X-ray photoelectron spectrum (XPS). It counts from the clean face's vacuum level, with the substrate's own lines held where they are on the clean face, as spectra are aligned in practice. A measured spectrum counts from the sample's Fermi level, and so lies several eV lower, so it's the distances between the lines here, the substrate's included, that compare with one. A shift is this line less the other, so that a positive one is a higher binding energy. Its initial-state part is the change in the depth of the shell's Kohn–Sham level without a hole, and its final-state part is the rest, which is negative where the hole is better screened. Satellites, multiplets and vibrations are left out.", "method": "Plane-wave PAW DFT in VASP 6.6.1, in r²SCAN, HSE06 and PBEsol, all on that one structure, with a cutoff of 450 eV, real-space projectors, Gaussian smearing of 0.05 eV, the Γ point, and the Coulomb kernel cut off across the vacuum. The PAW files are O, Si_GW, H, Hf_sv_GW, C and N_GW. Each energy is the difference of two self-consistent total energies, with and without the hole (ΔSCF). The hole is spherical and has no spin, and the rest of the core is frozen. The runs have no spin. The electron leaves the slab. Our own classical correction turns the thin slab, with a hole in every cell, into a thick solid with one hole. It treats the hole as a charge in a layered dielectric (after Komsa and Pasquarello, Phys. Rev. Lett. 110, 095505, 2013), whose permittivity is the slab's own answer to a field in r²SCAN. With a hole the bands' fillings are held, with few or no empty bands, so VASP's warnings of too few bands and of their order are expected. The energy is minimised until a step gains under 3 meV, or for at most 16 steps (twice, if those still gain over 30), in PBEsol from the ground state's orbitals, and then in each other functional from the last one's. That aims at the state which grows out of the ground state, though where the hole pulls an empty level down, electrons can drift into it. Charges are Bader's, from critic2, and count the hole's own. They're only a rough guide to a shift, since a hole makes its atom's basin swell, and the border between two atoms of one element moves easily. So a species' gain of Bader electrons overstates what the hole draws from the slab, most of all where its atom is bonded to the surface. A bond here is a distance within about 0.4 Å of the sum of two covalent radii.", "scale": "The calculation gives only differences, so each functional is made to match one measured line of each element, which no shift depends on: Hf 4f7/2 at 14.2 eV from the Fermi level in hafnium (as given by the X-Ray Data Booklet), with HSE06 made to match r²SCAN on HfCl4 gas instead; N 1s at 405.52 eV in NH3 gas (as given by Jana and Herbert, 2023); C 1s at 290.84 eV in CH4 gas (as given by Wang and Chong, 2025); O 1s at 539.9 eV in H2O gas (as given by Ozaki et al., 2016); Si 2p3/2 at 107.1 eV in SiH4 gas (our estimate from the 107.3 eV that Ozaki et al., 2016 give for Si 2p, which we take for the doublet's centre). ", "known_errors": "Our lab check was on OH, water and small molecules on oxides, half of them on TiO₂. r²SCAN missed 14 measured shifts between two lines of one element in one sample by 0.30 eV on average, or 11% of their mean size (HSE06 by 0.31 eV and PBEsol by 0.29 eV), and by 1.1 at most, and had the right sign in 14 of the 14 of 0.2 eV or more. It missed 4 distances between lines of unlike elements by 0.34 eV on average, or 0.16% (HSE06 by 0.26 eV and PBEsol by 0.53 eV), and by 0.5 at most. That met our own marks. It had no case like this one, with such a species on this sort of substrate, so these values' errors may be larger. A transition metal's own line in a compound is less sure: r²SCAN missed 6 measured shifts of Ti, Cr, Fe and Co between gases by 0.45 eV on average, or 18% (HSE06 by 0.30 eV). The scale of Hf is set in a metallic crystal, and carries over to other materials less well. On such scales r²SCAN's binding energies of gases were off from measurements by -0.1 to +0.1 eV for Sn, -1.2 to -0.3 eV for Ti, -1.1 to -0.3 eV for Cr, +0.3 to +0.4 eV for Fe and +0.2 to +0.9 eV for Co (at most 0.3%), and no other element was tested. A distance between such a line and another element's has that error too, and shifts between like compounds should be surer. On the molecules by which we chose the PAW files, r²SCAN's shifts differed on average from those of all-electron PySCF, whose whole core relaxes, by 0.04 eV for Hf (2%; 3 molecules; 0.25 eV in the final-state part alone), 0.04 eV for N (1%; 8 molecules; 0.02 eV in the final-state part alone), 0.05 eV for C (1%; 10 molecules; 0.03 eV in the final-state part alone), 0.03 eV for O (2%; 8 molecules; 0.05 eV in the final-state part alone) and 0.18 eV for Si (7%; 6 molecules; 0.11 eV in the final-state part alone). In tests on a few insulators and semiconductors, a line moved by 0.03 eV on average and 0.16 at most with the holes twice as far apart, at the same coverage (21 holes, in PBEsol); by 0.03 eV on average and 0.10 at most with a thicker slab (9 holes, in PBEsol); by 0.01 eV on average and 0.08 at most with a finer k-mesh (15 holes, in PBEsol); by 0.03 eV on average and 0.13 at most with a cutoff of 600 eV and exact projectors (9 holes, in r²SCAN). Between our thin slabs of one compound, the distance of the substrate's own lines from each other varies by up to about 0.4 eV (0.7 in SrTiO₃). No shift of a surface species from a free molecule was checked against measurements, and such a one also has the error of the face's vacuum level. The lines are for this coverage, and include the field of the species in the other cells. In three PBEsol tests outside metals, a quarter of the coverage moved a line by 0.14 to 0.37 eV, or 14 to 27% of the species' change to the vacuum level. A line also depends on its structure: bonds 0.02 Å shorter moved one molecule's Hf 4f by 0.22 eV.", "substrate": {"about": "Its own lines are of a hole on one atom near the clean slab's middle, which is only 5 Å under its outermost atoms, moved by their initial-state shifts to the mean of that element's atoms there.", "binding_energy_eV": {"Si 2p3/2": {"r²SCAN": 108.86, "HSE06": 108.91, "PBEsol": 108.59}, "O 1s": {"r²SCAN": 538.2, "HSE06": 538.17, "PBEsol": 538.16}}, "standard_deviation_of_those_atoms'_levels_in_r²SCAN_eV": {"Si": 0.18, "O": 0.16}, "electronic_permittivity_in_the_slab's_middle_in_r²SCAN": 2.3, "change_of_the_vacuum_level_from_the_clean_face's_in_r²SCAN_eV": -0.48}, "lines": [{"line": "Hf 4f7/2", "atom": "Hf1", "which_is": "Hf in C3H8HfN, bonded to N, and to 4 O of the surface", "atoms_like_it_with_itself": 1, "bond_lengths_ang": {"N": [1.97], "surface O": [2.01, 2.03, 2.07, 2.33]}, "height_over_the_clean_face's_outermost_heavy_atom_ang": 0.1, "binding_energy_eV": {"r²SCAN": 22.44, "HSE06": 22.47, "PBEsol": 22.1}, "shifts": [{"from": "free Hf(NEtMe)4's Hf bonded to 4 N", "eV": {"r²SCAN": 2.3, "HSE06": 2.35, "PBEsol": 2.24}, "initial-state_part_in_r²SCAN_eV": 2.44, "final-state_part_in_r²SCAN_eV": -0.14}], "in_r²SCAN": {"bader_charge_without_and_with_the_hole_e": [2.54, 2.64], "species'_gain_of_bader_electrons_with_the_hole": 0.52, "correction_for_the_hole's_images_already_included_eV": 2.45}}, {"line": "N 1s", "atom": "N2", "which_is": "N in C3H8HfN, bonded to 2 C and Hf", "atoms_like_it_with_itself": 1, "bond_lengths_ang": {"C": [1.45, 1.46], "Hf": [1.97]}, "height_over_the_clean_face's_outermost_heavy_atom_ang": 2.0, "binding_energy_eV": {"r²SCAN": 403.68, "HSE06": 403.73, "PBEsol": 403.84}, "shifts": [{"from": "free Hf(NEtMe)4's N bonded to 2 C and Hf", "eV": {"r²SCAN": 0.93, "HSE06": 0.92, "PBEsol": 0.91}, "initial-state_part_in_r²SCAN_eV": 1.36, "final-state_part_in_r²SCAN_eV": -0.43}], "in_r²SCAN": {"bader_charge_without_and_with_the_hole_e": [-1.28, -1.19], "species'_gain_of_bader_electrons_with_the_hole": 0.22, "correction_for_the_hole's_images_already_included_eV": 2.55}}, {"line": "C 1s", "atom": "C3", "which_is": "C in C3H8HfN, bonded to 2 H, N and C", "atoms_like_it_with_itself": 1, "bond_lengths_ang": {"H": [1.1, 1.1], "N": [1.46], "C": [1.52]}, "height_over_the_clean_face's_outermost_heavy_atom_ang": 2.8, "binding_energy_eV": {"r²SCAN": 291.34, "HSE06": 291.39, "PBEsol": 291.35}, "shifts": [{"from": "free Hf(NEtMe)4's C bonded to 2 H, N and C", "eV": {"r²SCAN": 0.53, "HSE06": 0.53, "PBEsol": 0.51}, "initial-state_part_in_r²SCAN_eV": 0.95, "final-state_part_in_r²SCAN_eV": -0.42}], "in_r²SCAN": {"bader_charge_without_and_with_the_hole_e": [0.45, -0.72], "species'_gain_of_bader_electrons_with_the_hole": 0.14, "correction_for_the_hole's_images_already_included_eV": 2.63}}, {"line": "C 1s", "atom": "C4", "which_is": "C in C3H8HfN, bonded to 3 H and N", "atoms_like_it_with_itself": 1, "bond_lengths_ang": {"H": [1.09, 1.09, 1.1], "N": [1.45]}, "height_over_the_clean_face's_outermost_heavy_atom_ang": 2.8, "binding_energy_eV": {"r²SCAN": 291.32, "HSE06": 291.35, "PBEsol": 291.28}, "shifts": [{"from": "free Hf(NEtMe)4's C bonded to 3 H and N (the mean of 4 such atoms, at 290.79 eV in r²SCAN, which lie from 290.73 to 290.92)", "eV": {"r²SCAN": 0.53, "HSE06": 0.54, "PBEsol": 0.52}, "initial-state_part_in_r²SCAN_eV": 0.81, "final-state_part_in_r²SCAN_eV": -0.28}], "in_r²SCAN": {"bader_charge_without_and_with_the_hole_e": [0.39, -0.75], "species'_gain_of_bader_electrons_with_the_hole": 0.14, "correction_for_the_hole's_images_already_included_eV": 2.63}}, {"line": "C 1s", "atom": "C5", "which_is": "C in C3H8HfN, bonded to 3 H and C", "atoms_like_it_with_itself": 1, "bond_lengths_ang": {"H": [1.09, 1.09, 1.09], "C": [1.52]}, "height_over_the_clean_face's_outermost_heavy_atom_ang": 3.5, "binding_energy_eV": {"r²SCAN": 290.44, "HSE06": 290.46, "PBEsol": 290.44}, "shifts": [{"from": "free Hf(NEtMe)4's C bonded to 3 H and C", "eV": {"r²SCAN": 0.33, "HSE06": 0.34, "PBEsol": 0.33}, "initial-state_part_in_r²SCAN_eV": 0.69, "final-state_part_in_r²SCAN_eV": -0.36}], "in_r²SCAN": {"bader_charge_without_and_with_the_hole_e": [0.05, -1.07], "species'_gain_of_bader_electrons_with_the_hole": 0.1, "correction_for_the_hole's_images_already_included_eV": 2.7}}, {"line": "O 1s", "atom": "O6", "which_is": "surface O bonded to H and Si, and to Hf of the species", "atoms_like_it_with_itself": 1, "bond_lengths_ang": {"H": [0.97], "Si": [1.66], "species Hf": [2.33]}, "height_over_the_clean_face's_outermost_heavy_atom_ang": -0.6, "binding_energy_eV": {"r²SCAN": 539.3, "HSE06": 539.32, "PBEsol": 539.22}, "shifts": [{"from": "the substrate's own line", "eV": {"r²SCAN": 1.1, "HSE06": 1.15, "PBEsol": 1.06}, "initial-state_part_in_r²SCAN_eV": 0.87, "final-state_part_in_r²SCAN_eV": 0.23}], "in_r²SCAN": {"bader_charge_without_and_with_the_hole_e": [-1.46, null], "correction_for_the_hole's_images_already_included_eV": 2.34}}, {"line": "O 1s", "atom": "O7", "which_is": "surface O bonded to Si, and to Hf of the species", "atoms_like_it_with_itself": 3, "bond_lengths_ang": {"Si": [1.59], "species Hf": [2.07]}, "height_over_the_clean_face's_outermost_heavy_atom_ang": -0.2, "binding_energy_eV": {"r²SCAN": 536.95, "HSE06": 536.96, "PBEsol": 537.02}, "shifts": [{"from": "the substrate's own line", "eV": {"r²SCAN": -1.26, "HSE06": -1.21, "PBEsol": -1.14}, "initial-state_part_in_r²SCAN_eV": -0.77, "final-state_part_in_r²SCAN_eV": -0.49}], "in_r²SCAN": {"bader_charge_without_and_with_the_hole_e": [-1.49, -0.85], "range_of_the_like_atoms'_initial-state_shifts_from_this_one_eV": [-0.05, 0.16], "correction_for_the_hole's_images_already_included_eV": 2.37}}], "agreement_of_the_functionals": {"shifts_whose_sign_they_agree_on": 7, "shifts_whose_sign_they_disagree_on": 0, "their_mean_span": "0.06 eV, or 6% of the shifts' mean size"}, "clean_face's_top_atoms'_binding_energies_in_r²SCAN_eV": ["O bonded to H and Si, 0.0 Å deep: 537.80", "O bonded to H and Si, 0.4 Å deep: 538.92", "O bonded to 2 Si, 2.8 Å deep: 538.15"], "structure": {"about": "In Å, with z along the outward normal. The atoms with lines are numbered, and the rest of the species and the slab's nearest atoms follow.", "cell_ang": [[12.048, 0.0, 0.0], [-0.184, 12.041, 0.0], [0.0, 0.0, 25.0]], "atoms": ["Hf1 0.00 0.00 0.00", "N2 0.10 0.14 1.97", "C3 -0.41 -0.99 2.74", "C4 0.61 1.24 2.77", "C5 -1.73 -0.71 3.45", "O6 -1.54 1.63 -0.63", "O7 -1.90 -0.78 -0.27", "H -2.49 -0.44 2.72", "H -1.63 0.10 4.17", "H -2.06 -1.60 3.99", "H 0.36 -1.29 3.47", "H -0.53 -1.85 2.07", "H 1.38 0.89 3.46", "H -0.18 1.71 3.36", "H 1.05 2.00 2.12", "H -2.31 1.03 -0.60", "Si -2.42 -1.71 -1.45", "Si -1.62 3.01 -1.53", "O 1.21 1.49 -0.62", "O 0.76 -1.84 -0.40", "O -0.13 3.61 -1.47", "O -1.26 -2.83 -1.76", "O -2.71 3.97 -0.86", "O -2.78 -0.77 -2.76", "O -1.95 2.58 -3.07", "O -3.70 -2.67 -1.16", "Si 0.36 -2.65 -1.73", "Si 1.32 2.89 -1.41", "O 0.76 -1.59 -2.89", "H -2.83 4.90 -1.10"]}, "run_times": ["the ground state of a slab in VASP, in PBEsol and then r²SCAN and then HSE06, with its answer to a field (111 atoms): 1,040 s on 16 vCPUs (Intel Xeon).", "a core hole of a slab in VASP, in PBEsol and then r²SCAN and then HSE06, 7 runs (111 atoms): 649 to 1,148 s each on 16 vCPUs (AMD EPYC, Intel Xeon)."]}